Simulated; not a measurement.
{"formula": "NaLiU2S5", "space_group": "I4/m", "property": "refractive index and optical absorption", "method": {"name": "r²SCAN by independent particles, moved to HSE06's gap, without excitons, local fields, phonons or spin–orbit coupling", "program": "dft", "known_error": "We have no test on magnets, and in our tests on 54 other crystals with direct gaps over 1.2 eV, it missed the refractive index measured below the gap by 3% on average."}, "notes": ["Spin–orbit coupling, which is left out, splits a partly filled f shell, and may change the gap and this spectrum markedly.", "The onsets share the error of HSE06's gap. We have no test on such magnets, and in our tests on four magnetic dioxides of actinides HSE06 missed the measured gap by 0.3 eV on average.", "The remaining notes are on the crystal's structure and ground state.", "A partly filled 5f shell has several states in r²SCAN, and a calculation can end in one that is up to 0.1 eV per atom above the lowest, with another gap and another ranking of the magnetic orders. An order of the 5f electrons can distort a crystal far more here than it really does: in our tests it strained a cubic one by 3.5%.", "The ground state's moments on uranium are the spins alone, without the orbital moments that spin–orbit coupling brings. The real moments on uranium, and their order, may be quite different, or they may vanish.", "r²SCAN puts the filled 5f levels of uranium too high and the empty ones too low, so the real gap may be much wider than r²SCAN's.", "With spin–orbit coupling a gap in r²SCAN is usually too narrow, so it needn't be nearer the real one than the gap without.", "r²SCAN can choose the wrong magnetic order, or give one to a crystal that really has none."], "caution": "Some of these results are doubtful; see the notes after them.", "values": {"refractive_index_at_long_wavelengths": 2.61, "electronic_permittivity": 6.83, "refractive_index_at_589_nm": 2.89, "refractive_index_at_589_nm_by_polarisation": {"across c": 3.06, "along c": 2.52}, "birefringence_at_long_wavelengths": 0.437, "birefringence_at_589_nm": 0.547, "abbe_number": null, "onset_of_direct_absorption_at_1_per_μm_eV": 1.95, "onset_above_band_gap_eV": 0.11, "onset_of_direct_absorption_at_10_per_μm_eV": 2.18, "direct_absorption_at_589_nm_per_μm": 4.8, "efficiency_of_an_ideal_solar_cell_0.5_μm_thick_by_direct_absorption_percent": 22.5}, "structure": {"cell": {"a": 7.635, "c": 13.714}, "sites": [["Na", "4e", 0, 0, 0.2266], ["Li", "4d", 0, 0.5, 0.25], ["U", "8h", 0.1642, 0.3383, 0], ["S", "2a", 0, 0, 0], ["S", "2b", 0, 0, 0.5], ["S", "16i", 0.1449, 0.6476, 0.1249]], "relaxed_in": "r²SCAN", "starting_structure": "a calculated one from the Alexandria database"}, "ground_state": {"method": "r²SCAN", "program": "dft", "energy_above_hull_meV_per_atom": 69, "magnetic_order": "antiferromagnetic"}, "notes_on_the_results": {"notes": ["Every transition is moved up by 1.16 eV, which makes the least direct gap 1.84 eV, as in HSE06. That is also its band gap.", "The transition across r²SCAN's least direct gap is forbidden or nearly so: its Kane energy 2|p|²/m is under 0.01 eV. The first transition at that point whose mean Kane energy is 1 eV or more lies 2.79 eV higher.", "Some polarisation reaches 1 per μm at 1.94 eV, and at 2.13 eV all of them do, a spread of 0.18 eV. By axis, it is first reached at 1.94 eV across c and 2.13 eV along c.", "Up to 9 eV, the mean ε₂, smoothed by 0.1 eV, has peaks of 2.1 at 2.2 eV, 4.8 at 3.1 eV, 5.5 at 4.0 eV and 8.2 at 8.6 eV.", "Light of 589 nm lies above the direct gap, so the index there is the real part of a complex one, which we haven't tested and which can change fast with the wavelength. The mean index rises by 0.0286 from 656 to 486 nm, for an Abbe number of 66.8, which doesn't count, since the crystal absorbs at or near those wavelengths.", "Sunlight (AM1.5G) offers 18.7 mA/cm² above the band gap of 1.84 eV, of which a film 500 nm thick on a mirror, with no reflection at its front, absorbs 15.9. With only the radiative loss of a perfect absorber with that gap, a film's efficiency would be 22.5%. That is as uncertain as the absorption near the edge.", "The shift exceeds the gap that it corrects, so the strength of the absorption near the edge is uncertain. Where that absorption is strong, the index is uncertain too, even at long wavelengths. In a magnet one shift for all transitions is crude, and those within an ion's own shell, which colour many such crystals, are missing. With uranium, spin–orbit coupling could lower the edge by anything from almost nothing to about 1.2 eV, and no value from this spectrum is corrected for that. If p, d or f levels of uranium form a band edge, spin–orbit coupling mixes them, which can brighten a weak or forbidden transition, though not one that parity forbids, and can shrink the spread between polarisations. r²SCAN misplaces the f levels of uranium, so the transitions from or to them are unreliable.", "The remaining notes are on the crystal's structure and ground state.", "The crystal's relaxation began in space group I4/mcm with 18 atoms in the primitive cell, and didn't keep that symmetry.", "The ground state's band edges weren't searched for again with spin–orbit coupling, so its gap with that may be too wide."]}, "run_times": {"this_property": ["HSE06 single point with band energies, 2 runs (36 atoms, 8 k-points, bands at 3 k-points, spin-polarised): 15 to 20 min each on 32 vCPUs (Intel Xeon).", "PBEsol+U single point, 2 runs (36 atoms, 4 k-points, spin-polarised): 47 to 68 s each on 4 vCPUs (Intel Xeon).", "PBEsol+U search for the lowest filling of the orbitals (36 atoms, 4 k-points, spin-polarised, light settings): 18 min on 4 vCPUs (Intel Xeon).", "r²SCAN single point with independent-particle optics, 2 runs (36 atoms, 63 k-points, spin-polarised): 4.6 min (1 k-point for the optics, 148 empty bands) and 51 min (245 empty bands, k·p interpolation between the k-points) on 16 vCPUs (Intel Xeon).", "Together these used 35 vCPU-hours."]}}